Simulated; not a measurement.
{"formula": "TiNiSb", "space_group": "F-43m", "property": "relaxed structure and ground state", "method": {"name": "AM05", "program": "VASP 6.6.1", "in_general": "The crystal is relaxed with density functional theory in VASP, a plane-wave PAW code, using AM05, a GGA functional, with spin. DFT starts from a learned potential's guess (PET-MAD or PET-OMat) where that lies near the starting structure, and from the starting structure too where the guess goes far. A few collinear magnetic orders are tried wherever a moment survives, and the relaxation keeps the starting symmetry unless such an order lowers it. All this is at 0 K, for perfectly ordered crystals, without zero-point energy, spin–orbit coupling, a Hubbard U or long-range dispersion forces. VASP gives the energies, forces and stresses, and our own optimiser moves the atoms and the cell, with the stress corrected for the finite cutoff."}, "structure": {"cell": {"a": 5.867}, "sites": [["Ti", "4a", 0, 0, 0], ["Ni", "4c", 0.25, 0.25, 0.25], ["Sb", "4b", 0.5, 0.5, 0.5]], "relaxed_in": "AM05", "starting_structure": "a measured one from the Crystallography Open Database", "before_relaxation": {"space_group": "F-43m", "cell": {"a": 5.878}, "sites": [["Ti", "4a", 0, 0, 0], ["Ni", "4c", 0.25, 0.25, 0.25], ["Sb", "4b", 0.5, 0.5, 0.5]]}}, "values": {"volume_Å3_per_atom": 16.83, "density_g_per_cm3": 7.51, "formation_energy_eV_per_atom": -0.524, "band_gap_eV": 0.0, "magnetic_order": "none"}, "measured": ["Measured at an unlisted temperature: a = 5.878 Å (Acta Physica Polonica, A 44, 147, 1973; COD 1539550). The relaxed volume is 0.6% smaller."], "notes_on_the_results": {"notes": ["Relaxed TiNiSb: space group F-43m, 3 atoms in the primitive cell, 16.83 Å³ per atom, 7.51 g/cm³", "Neighbours: Ti has 4 Ni at 2.54 Å and 6 Sb at 2.93 Å. Ni has 4 Ti at 2.54 Å and 4 Sb at 2.54 Å. Sb has 4 Ni at 2.54 Å and 6 Ti at 2.93 Å.", "Formation energy: −0.524 eV per atom, from ω-Ti (space group P6/mmm; AM05 puts this form 16 meV per atom lower than hcp Ti), ferromagnetic fcc Ni (space group Fm-3m) and rhombohedral Sb (space group R-3m).", "Magnetism: no moments. No lower state came from starting with parallel or opposed spins.", "Band gap (AM05): none, so it is a metal. The density of states at the Fermi level, averaged over about 0.1 eV, is 1.07 per eV per atom."]}, "run_times": {"this_calculation": ["VASP, AM05 single point, 7 runs (light settings): from 15 s (3 atoms, 8×8×8 k-mesh) to 95 s (6 atoms, 256 k-points, spin-polarised) on 16 vCPUs, summing to 5.2 min.", "The learned potential PET-OMat, finite-difference Hessian to precondition DFT's relaxation, 2 runs (3 atoms): 7 to 10 s each on 4 vCPUs (AMD EPYC).", "VASP, AM05 relaxation, 2 runs (3 atoms, 3 steps): 35 s (7×7×7 k-mesh) and 1.9 min (13×13×13 k-mesh) on 16 vCPUs.", "VASP, AM05 single point with band energies (3 atoms, 1,024 k-points, bands at 96 k-points): 29 s on 16 vCPUs (AMD EPYC).", "Together these used 2.2 vCPU-hours."]}}